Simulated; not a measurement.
{"material": "amorphous Ti₀.₉P₀.₁O₂.₀₅ on GaN", "family": "amorphous insulators on GaN and silicon carbide", "design": {"channel": "GaN", "host": "Ti", "guest": "P", "share": 0.1, "nitrogen": 0}, "what": "one cell of amorphous Ti₀.₉P₀.₁O₂.₀₅", "formula": "Ti31O72P4", "method": "Quenched from the melt with the learned potential PET-MAD, which also gave the vibrations, and relaxed with its cell in r²SCAN (our DFT code). The gap with vibrations is from one snapshot, so its difference from the gap at rest is noisy. A gap is at Γ. It passes over one filled level for every 20 anions, and up to as many empty ones that are spread over fewer than ten atoms. Our DFT code is version 0.2.0, and VASP is version 6.6.1, in our patched build r10. PET-MAD gives forces in two ways, as the gradient of its energy and by a quicker direct prediction, which needn't agree with it. This cell was quenched with the gradient, and the glasses in the method's own check against measurements with the direct forces. The optical permittivity is from r²SCAN in VASP.", "check_against_measurements": {"summary": "Barriers for holes were compared with 18 photoemission values from three groups, mostly of simple oxides on GaN. A change of insulator within one group's values was 0.63 eV off, against 1.03 eV for predicting no change, but among the metal oxides alone it was hardly better than predicting no change. Barriers for electrons failed the same check (1.6 eV off, no better than no change), and oxynitrides, the interface's own dipole and the other properties are unchecked.", "properties": {"barrier for holes": {"bar": "missed, with an error in a change of 0.63 eV, where 0.5 was allowed and predicting no change gives 1.03", "least_change_taken_as_resolved": "0.65 eV"}}, "failed": {"barrier for electrons": "an error in a change of 1.63 eV, against a bar of 0.50 and 1.60 for predicting no change"}}, "known_limit": "Against 12 measured cases on GaN and SiC, ten of this method's conduction edges were within about 0.8 eV, as often high as low. MgO's was about 3 eV too low, and that of an oxide of Al and Ti 1.5 eV too high. So a change in the barrier for electrons between insulators was no better than predicting none.", "caveats": ["By our own rule, a cell is partly crystallised if its cations' strongest Bragg peak is over half a perfect crystal's. Glassy ones have 0.15 to 0.4 of it, and some lie between.", "The hybrid's gaps of these glasses can miss those of real films by about 2 eV either way. Silica's is 9.9 eV against a measured 8.9 (Afanas'ev and Stesmans, 2000), and MgO's barriers on GaN are 2.3 eV for holes and 0.1 for electrons, against a measured 1.2 and 2.8 (Supardan and colleagues, 2019)."], "quench_ps": 14.4, "partly_crystallised": false, "density_g_cm3": 2.672, "optical_permittivity_zz": 3.495, "gap_ev": {"r2scan": 3.666, "hse06": 4.898, "dielectric_dependent_pbe0": 6.029, "dielectric_dependent_pbe0_with_vibrations": 5.434}, "cations": {"P": {"anions_around": 4.0, "median_bond_angstrom": 1.536}, "Ti": {"anions_around": 4.968, "median_bond_angstrom": 1.88}}, "largest_force_left_ev_angstrom": 0.038, "structure_from_learned_potential": {"lattice_angstrom": [[12.001, 0.0, 0.0], [0.0, 12.001, 0.0], [0.0, 0.0, 12.001]], "sites_fractional": [["O", 0.1572, 0.6887, 0.8667], ["O", 0.0597, 0.6944, 0.3843], ["O", 0.5468, 0.5568, 0.3683], ["O", 0.8804, 0.2797, 0.4445], ["O", 0.5246, 0.7134, 0.7287], ["O", 0.841, 0.9672, 0.101], ["Ti", 0.0776, 0.8369, 0.8841], ["Ti", 0.3448, 0.8387, 0.3636], ["Ti", 0.3094, 0.3535, 0.1843], ["Ti", 0.1104, 0.6039, 0.0415], ["Ti", 0.0808, 0.2305, 0.9011], ["Ti", 0.7679, 0.027, 0.7551], ["Ti", 0.4255, 0.202, 0.0424], ["O", 0.8391, 0.3389, 0.6622], ["O", 0.3698, 0.7409, 0.4713], ["O", 0.9935, 0.9348, 0.97], ["Ti", 0.9437, 0.3888, 0.5349], ["O", 0.5293, 0.1353, 0.1365], ["O", 0.3833, 0.9587, 0.4339], ["Ti", 0.7198, 0.8686, 0.0077], ["O", 0.4071, 0.4035, 0.2893], ["O", 0.9162, 0.7554, 0.5564], ["Ti", 0.905, 0.4458, 0.9001], ["P", 0.1736, 0.6217, 0.7576], ["O", 0.6465, 0.6945, 0.5228], ["O", 0.0365, 0.3035, 0.609], ["O", 0.7802, 0.1741, 0.0237], ["O", 0.8879, 0.538, 0.5776], ["O", 0.0151, 0.1546, 0.0118], ["O", 0.5467, 0.2943, 0.6693], ["Ti", 0.9472, 0.202, 0.6976], ["Ti", 0.7059, 0.2676, 0.6669], ["O", 0.1756, 0.3949, 0.2497], ["Ti", 0.5374, 0.8648, 0.7902], ["O", 0.6439, 0.7702, 0.2839], ["O", 0.426, 0.374, 0.5197], ["O", 0.8227, 0.7653, 0.0485], ["O", 0.6254, 0.8139, 0.9034], ["Ti", 0.6927, 0.2623, 0.941], ["O", 0.8987, 0.1089, 0.8206], ["O", 0.2208, 0.9312, 0.9279], ["O", 0.4344, 0.1248, 0.5868], ["O", 0.3758, 0.3626, 0.0402], ["Ti", 0.4127, 0.4908, 0.4111], ["O", 0.2481, 0.5398, 0.0091], ["O", 0.2002, 0.3162, 0.9264], ["O", 0.8085, 0.6169, 0.372], ["O", 0.8992, 0.5471, 0.7994], ["P", 0.5701, 0.8622, 0.2356], ["O", 0.9728, 0.3181, 0.8386], ["O", 0.8362, 0.925, 0.6733], ["P", 0.0727, 0.8169, 0.3456], ["O", 0.6294, 0.4864, 0.6924], ["O", 0.7226, 0.161, 0.3096], ["Ti", 0.6431, 0.6366, 0.6655], ["O", 0.4468, 0.825, 0.2437], ["O", 0.9996, 0.8387, 0.2427], ["O", 0.4245, 0.9214, 0.8805], ["O", 0.2721, 0.5472, 0.3917], ["O", 0.7636, 0.3963, 0.9354], ["O", 0.6613, 0.2272, 0.5151], ["Ti", 0.9437, 0.8459, 0.094], ["O", 0.603, 0.884, 0.1156], ["O", 0.4952, 0.1915, 0.3722], ["O", 0.8035, 0.1409, 0.6322], ["O", 0.019, 0.4864, 0.4237], ["O", 0.5456, 0.2595, 0.9658], ["Ti", 0.3627, 0.9947, 0.5859], ["Ti", 0.8864, 0.0699, 0.9858], ["Ti", 0.9233, 0.9348, 0.5459], ["Ti", 0.4842, 0.4362, 0.676], ["O", 0.6206, 0.9741, 0.7358], ["O", 0.295, 0.0315, 0.758], ["Ti", 0.5014, 0.2369, 0.5182], ["Ti", 0.9278, 0.6291, 0.465], ["O", 0.76, 0.6957, 0.7245], ["Ti", 0.7895, 0.1613, 0.4446], ["O", 0.2032, 0.5031, 0.7895], ["Ti", 0.6612, 0.6523, 0.3832], ["O", 0.8379, 0.0115, 0.4534], ["O", 0.0405, 0.896, 0.439], ["O", 0.1153, 0.5983, 0.1917], ["Ti", 0.9143, 0.6749, 0.712], ["O", 0.3479, 0.1002, 0.9498], ["O", 0.4225, 0.8691, 0.6533], ["Ti", 0.1362, 0.0288, 0.6866], ["O", 0.1038, 0.8982, 0.743], ["O", 0.1029, 0.1591, 0.7685], ["O", 0.002, 0.5064, 0.0033], ["O", 0.2735, 0.6794, 0.6963], ["O", 0.449, 0.568, 0.5862], ["O", 0.4109, 0.4388, 0.8052], ["O", 0.0595, 0.753, 0.0339], ["Ti", 0.1375, 0.5214, 0.3215], ["O", 0.5853, 0.9671, 0.3062], ["O", 0.2167, 0.009, 0.5616], ["O", 0.3279, 0.2098, 0.1697], ["Ti", 0.3988, 0.7105, 0.62], ["Ti", 0.2947, 0.4335, 0.9128], ["P", 0.3187, 0.9946, 0.8803], ["O", 0.1967, 0.8355, 0.3146], ["O", 0.9559, 0.7688, 0.818], ["O", 0.0747, 0.6303, 0.6796], ["O", 0.769, 0.9753, 0.9054], ["O", 0.6963, 0.1956, 0.8011], ["O", 0.0006, 0.0618, 0.6103], ["Ti", 0.5808, 0.1202, 0.2738]]}, "structure_after_r2scan": {"lattice_angstrom": [[12.182, -0.277, -0.044], [-0.277, 12.031, 0.068], [-0.044, 0.068, 11.709]], "sites_fractional": [["O", 0.1595, 0.6872, 0.8704], ["O", 0.0605, 0.6974, 0.3874], ["O", 0.5478, 0.5544, 0.3753], ["O", 0.8763, 0.2801, 0.4397], ["O", 0.5187, 0.7239, 0.7251], ["O", 0.8431, 0.9577, 0.106], ["Ti", 0.0801, 0.8359, 0.8865], ["Ti", 0.3425, 0.8454, 0.3566], ["Ti", 0.3069, 0.3556, 0.1796], ["Ti", 0.1174, 0.6063, 0.0399], ["Ti", 0.078, 0.2301, 0.9069], ["Ti", 0.7719, 0.0199, 0.7508], ["Ti", 0.4258, 0.2054, 0.0454], ["O", 0.8392, 0.3342, 0.664], ["O", 0.3683, 0.7449, 0.464], ["O", 0.9935, 0.9311, 0.9686], ["Ti", 0.9424, 0.3894, 0.5308], ["O", 0.5203, 0.1257, 0.1384], ["O", 0.3814, 0.9651, 0.4308], ["Ti", 0.718, 0.8615, 0.0085], ["O", 0.4034, 0.4097, 0.2849], ["O", 0.9168, 0.75, 0.5551], ["Ti", 0.9094, 0.4407, 0.9034], ["P", 0.1719, 0.6207, 0.7584], ["O", 0.6497, 0.7038, 0.5231], ["O", 0.0346, 0.3065, 0.6068], ["O", 0.7775, 0.1602, 0.0274], ["O", 0.8888, 0.5336, 0.5752], ["O", 0.0116, 0.1517, 0.02], ["O", 0.5672, 0.3111, 0.6584], ["Ti", 0.9498, 0.1997, 0.6946], ["Ti", 0.7105, 0.2558, 0.6638], ["O", 0.1734, 0.3909, 0.2448], ["Ti", 0.5302, 0.871, 0.7914], ["O", 0.6365, 0.7693, 0.2819], ["O", 0.4273, 0.3722, 0.5197], ["O", 0.8181, 0.7584, 0.0434], ["O", 0.6149, 0.8132, 0.905], ["Ti", 0.6957, 0.2522, 0.9444], ["O", 0.8991, 0.1088, 0.821], ["O", 0.2238, 0.9274, 0.9304], ["O", 0.4406, 0.1286, 0.5949], ["O", 0.3813, 0.3639, 0.036], ["Ti", 0.41, 0.4909, 0.4139], ["O", 0.2525, 0.5382, 0.0127], ["O", 0.1944, 0.3186, 0.9423], ["O", 0.8054, 0.618, 0.3678], ["O", 0.8943, 0.5401, 0.7997], ["P", 0.5692, 0.8649, 0.2372], ["O", 0.9765, 0.3177, 0.8404], ["O", 0.8397, 0.9205, 0.6709], ["P", 0.0734, 0.8192, 0.346], ["O", 0.6172, 0.5107, 0.7054], ["O", 0.7209, 0.1606, 0.302], ["Ti", 0.6425, 0.655, 0.6729], ["O", 0.4456, 0.8293, 0.2382], ["O", 0.9971, 0.8368, 0.2434], ["O", 0.4258, 0.9358, 0.8839], ["O", 0.2698, 0.5419, 0.3984], ["O", 0.7723, 0.385, 0.9442], ["O", 0.6611, 0.2062, 0.5135], ["Ti", 0.9412, 0.8391, 0.0913], ["O", 0.6076, 0.8944, 0.1173], ["O", 0.4961, 0.1966, 0.3686], ["O", 0.8093, 0.1344, 0.627], ["O", 0.0161, 0.4855, 0.4175], ["O", 0.5517, 0.2596, 0.9717], ["Ti", 0.3591, 0.0008, 0.5856], ["Ti", 0.8845, 0.064, 0.9916], ["Ti", 0.9262, 0.936, 0.5417], ["Ti", 0.4837, 0.442, 0.6737], ["O", 0.6241, 0.9693, 0.728], ["O", 0.2937, 0.0358, 0.7579], ["Ti", 0.5064, 0.2391, 0.5175], ["Ti", 0.9269, 0.6281, 0.4593], ["O", 0.7664, 0.7003, 0.7329], ["Ti", 0.7897, 0.155, 0.4389], ["O", 0.2019, 0.5033, 0.7908], ["Ti", 0.6616, 0.6531, 0.3834], ["O", 0.8424, 0.0091, 0.4453], ["O", 0.0443, 0.8986, 0.4403], ["O", 0.1285, 0.6021, 0.1937], ["Ti", 0.9138, 0.67, 0.7098], ["O", 0.3417, 0.1059, 0.9528], ["O", 0.4129, 0.8739, 0.6538], ["Ti", 0.1374, 0.0356, 0.6843], ["O", 0.104, 0.9035, 0.7403], ["O", 0.1038, 0.1616, 0.7711], ["O", 0.0092, 0.5048, 0.0062], ["O", 0.2694, 0.6821, 0.694], ["O", 0.4378, 0.5702, 0.5848], ["O", 0.4053, 0.4311, 0.8003], ["O", 0.0584, 0.7507, 0.0358], ["Ti", 0.141, 0.5138, 0.3204], ["O", 0.586, 0.9648, 0.3164], ["O", 0.2179, 0.0253, 0.5562], ["O", 0.3284, 0.2131, 0.173], ["Ti", 0.3943, 0.7137, 0.6164], ["Ti", 0.2928, 0.4344, 0.9143], ["P", 0.3186, 0.9986, 0.8826], ["O", 0.1946, 0.8424, 0.3114], ["O", 0.9634, 0.7626, 0.8168], ["O", 0.0725, 0.6254, 0.6813], ["O", 0.7728, 0.9658, 0.9042], ["O", 0.6963, 0.1845, 0.8017], ["O", 0.0021, 0.0651, 0.6064], ["Ti", 0.5778, 0.1171, 0.2766]]}, "run_times": ["r²SCAN and HSE06 on the channel's crystal in our DFT code (4 atoms): 11 s on 16 vCPUs (Intel Xeon).", "melt and quench of the insulator on the channel with PET-MAD, 10 runs (287 atoms): 786 to 1,757 s each on 16 vCPUs (AMD EPYC, Intel Xeon).", "r²SCAN relaxation of the stack in our DFT code, 10 runs (377 atoms): 444 to 1,062 s each on 16 vCPUs (AMD EPYC, Intel Xeon).", "melt, quench and vibrations of the glass with PET-MAD, on its energy's gradient, 6 runs (107 atoms): 3,587 to 3,817 s each on 4 vCPUs (AMD EPYC).", "r²SCAN relaxation of the glass in our DFT code, 6 runs (107 atoms): 147 to 732 s each on 16 vCPUs (AMD EPYC, Intel Xeon).", "levels of the glass in our DFT code, once with HSE06 and twice with dielectric-dependent PBE0, 6 runs (107 atoms): 307 to 681 s each on 16 vCPUs (AMD EPYC, Intel Xeon)."]}